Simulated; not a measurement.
{"formula": "HgIn2Te4", "space_group": "I-4", "property": "relaxed structure and ground state", "method": {"name": "LDA", "program": "dft", "in_general": "The crystal is relaxed with density functional theory in a plane-wave PAW code, using LDA, the local density approximation, with spin. DFT starts from a learned potential's guess (PET-MAD or PET-OMat) where that lies near the starting structure, and from the starting structure too where the guess goes far. A few collinear magnetic orders are tried wherever a moment survives, and the relaxation keeps the starting symmetry unless such an order lowers it. All this is at 0 K, for perfectly ordered crystals, without zero-point energy, spin–orbit coupling, a Hubbard U or long-range dispersion forces.", "caveats": ["Spin–orbit coupling, which is left out, may narrow or close this gap. In our tests on 257 tellurides, pooled over methods from PBE and r²SCAN to hybrids and G₀W₀, it took 0.2 eV off the gap in the median, and up to 0.6.", "Its PAW files were made for PBE, and in tests two programs' LDA formation energies typically differed by 0.01 eV per atom, and by 0.02 in oxides.", "Two orderings of Hg and In have been reported. This is the one in I-4, and the one in I-42m is calculated apart."]}, "values": {"volume_Å3_per_atom": 33.14, "density_g_per_cm3": 6.73, "formation_energy_eV_per_atom": -0.249, "band_gap_eV": 0.44, "least_direct_gap_eV": 0.44, "magnetic_order": "none"}, "structure": {"cell": {"a": 6.152, "c": 12.261}, "sites": [["Hg", "2a", 0, 0, 0], ["In", "2b", 0, 0, 0.5], ["In", "2c", 0, 0.5, 0.25], ["Te", "8g", 0.2171, 0.2806, 0.6404]], "relaxed_in": "LDA", "starting_structure": "a measured one from the Crystallography Open Database", "before_relaxation": {"space_group": "I-4", "cell": {"a": 6.186, "c": 12.37}, "sites": [["Hg", "2a", 0, 0, 0], ["In", "2b", 0, 0, 0.5], ["In", "2c", 0, 0.5, 0.25], ["Te", "8g", 0.23, 0.27, 0.635]]}}, "measured": ["Measured at an unlisted temperature: a = 6.186 Å and c = 12.370 Å (Hahn et al., Zeitschrift für anorganische und allgemeine Chemie 279, 241, 1955; COD 1537380). The relaxed volume is 2.0% smaller. In the measured cell, the relaxed fractional coordinates put every atom within 0.13 Å of its measured place."], "notes_on_the_results": {"notes": ["Relaxed HgIn₂Te₄: space group I-4, 7 atoms in the primitive cell, 33.14 Å³ per atom, 6.73 g/cm³", "Neighbours: Hg has 4 Te at 2.80 Å [HgTe₄ tetrahedron, angles 104 to 112°]. In1 has 4 Te at 2.78 Å [InTe₄ tetrahedron, angles 103 to 113°]. In2 has 4 Te at 2.80 Å [InTe₄ tetrahedron, angles 103 to 123°]. Te has 2 In at 2.78 and 2.80 Å and 1 Hg at 2.80 Å.", "Formation energy: −0.249 eV per atom, from solid Hg (space group R-3m), tetragonal In (space group I4/mmm) and trigonal Te (space group P3_121).", "Magnetism: no moments survive from a start with parallel spins.", "Band gap (LDA): 0.44 eV, direct, at Γ. Spin–orbit coupling, which is left out, may narrow or close this gap. In our tests on 257 tellurides, pooled over methods from PBE and r²SCAN to hybrids and G₀W₀, it took 0.2 eV off the gap in the median, and up to 0.6."]}, "run_times": {"this_calculation": ["LDA single point, 3 runs (7 atoms): from 10 s (36 k-points, spin-polarised) to 14 s (6×6×6 k-mesh) on 4 vCPUs (AMD EPYC), summing to 37 s.", "LDA relaxation (7 atoms, 75 k-points, 6 steps): 21 s on 4 vCPUs (AMD EPYC).", "LDA single point with band energies, 2 runs (7 atoms, 5×5×5 k-mesh): 7 s (bands at 3 k-points) and 16 s (bands at 80 k-points) on 4 vCPUs (AMD EPYC).", "Together these used 5.4 vCPU-minutes."]}}